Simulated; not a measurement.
{"formula": "Ba4Y2Cu6O13", "space_group": "Pmmm", "property": "band gap", "method": {"name": "HSE06, without phonons or spin–orbit coupling", "program": "dft", "known_error": "In our tests HSE06 left no gap in two magnets that are measured to have one of about 1 eV or more."}, "notes": ["The calculation keeps the crystal's symmetry, so it could miss a gap that needs orbitals or charges to order, or atoms to pair.", "The remaining notes are on the crystal's structure and ground state.", "r²SCAN binds monovalent Cu in oxides too weakly against divalent Cu and the metal, by about 0.1 eV for each Cu atom in our test against measurement. So it makes Cu₂O unstable against CuO and Cu, though the real one is stable.", "Without a U, r²SCAN can turn an insulating oxide or halide with moments into a metal.", "r²SCAN can give a metal moments that are too large, or that the real one lacks, and can choose the wrong order."], "caution": "The crystal's structure or ground state is in some doubt; see the notes after the results.", "structure": {"cell": {"a": 3.867, "b": 7.659, "c": 11.747}, "sites": [["Ba", "4u", 0, 0.2436, 0.3119], ["Y", "2m", 0, 0.251, 0], ["Cu", "1d", 0.5, 0, 0.5], ["Cu", "1h", 0.5, 0.5, 0.5], ["Cu", "2s", 0.5, 0, 0.1399], ["Cu", "2t", 0.5, 0.5, 0.1404], ["O", "1c", 0, 0, 0.5], ["O", "2q", 0, 0, 0.122], ["O", "2r", 0, 0.5, 0.1218], ["O", "2s", 0.5, 0, 0.3413], ["O", "2t", 0.5, 0.5, 0.3491], ["O", "4v", 0.5, 0.2501, 0.1215]], "relaxed_in": "r²SCAN", "starting_structure": "a calculated one from the Materials Project"}, "values": {"band_gap_eV": 0.0, "sizes_of_the_largest_moments_within_atomic_spheres_μB": {"Cu": 0.68}}, "ground_state": {"method": "r²SCAN", "program": "dft", "energy_above_hull_meV_per_atom": 4, "band_gap_eV": 0.0, "magnetic_order": "antiferromagnetic"}, "notes_on_the_results": {"notes": ["The remaining notes are on the crystal's structure and ground state.", "Learned potentials relaxed some other structures of this formula and put them higher, and DFT didn't calculate them, so one may still be lower."]}, "run_times": {"this_property": ["HSE06 single point with band energies, 2 runs (50 atoms, 8 k-points, bands at 8 k-points, spin-polarised): 20 to 30 min each on 32 vCPUs (AMD EPYC).", "PBEsol+U single point, 2 runs (50 atoms, 4 k-points, spin-polarised): 35 to 74 s each on 4 vCPUs (AMD EPYC).", "PBEsol+U search for the lowest filling of the orbitals (50 atoms, 4 k-points, spin-polarised, light settings): 5.0 min on 16 vCPUs (AMD EPYC).", "Together these used 28 vCPU-hours."]}}